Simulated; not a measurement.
{"formula": "GdYO2(OH)2", "space_group": "Pm", "property": "Mössbauer parameters", "of": {"nucleus": "155Gd"}, "method": {"name": "r²SCAN", "program": "dft", "known_error": "In our tests its isomer shifts missed 17 measured ones by 0.02 mm/s on average, of a range of 0.7."}, "notes": ["The parameters are for atoms at rest. Velocities are for the γ ray of 86.5 keV. The coupling is eQVzz, for the ground level's tabulated quadrupole moment Q of +1270 mb (Stone, IAEA, INDC(NDS)-0833, 2021).", "The isomer shift is against a source in SmPd₃, from the density at the nucleus by a straight line that is fitted to the measured shifts of 17 sites. Thirteen of those sites are in closely related silicides, and none is in an oxide. In our tests on three metals, Vzz was 0.4 to 1.6 times the measured one.", "Spin–orbit coupling is left out, which can move the gradients at and beside Gd. In our tests it moved some heavy elements' by next to nothing, and Bi's in Bi₂Se₃ by over half.", "The gradients are those of the magnetic state, whose order, uneven filling of the orbitals or slight distortion can give a site a gradient or an asymmetry that the structure's symmetry forbids.", "The remaining notes are on the crystal's structure and ground state.", "The gap in r²SCAN is typically 20 to 30% too narrow, by our tests.", "r²SCAN can choose the wrong magnetic order, or give one to a crystal that really has none."], "structure": {"cell": {"a": 4.323, "b": 3.674, "c": 6.025, "beta": 108.84}, "sites": [["Gd", "1a", 0, 0, 0], ["Y", "1b", 0.3354, 0.5, 0.621], ["O", "1a", 0.4221, 0, 0.3767], ["O", "1a", 0.4301, 0, 0.8554], ["O", "1b", 0.8997, 0.5, 0.7577], ["O", "1b", 0.9186, 0.5, 0.2537], ["H", "1a", 0.6519, 0, 0.3964], ["H", "1b", 0.6922, 0.5, 0.2444]], "relaxed_in": "r²SCAN", "starting_structure": "a calculated one from the Open Quantum Materials Database"}, "values": {"sites": {"Gd": {"isomer_shift_mm_per_s": 0.51, "quadrupole_coupling_mm_per_s": -1.5, "Vzz_1e21_V_per_m2": -3.41, "asymmetry": 0.59, "Vzz_axis": "towards a neighbouring O"}}}, "ground_state": {"method": "r²SCAN", "program": "dft", "energy_above_hull_meV_per_atom": 1, "magnetic_order": "antiferromagnetic"}, "notes_on_the_results": {"notes": ["No hyperfine field is given, since in our tests at Eu and Gd its contact part was 3 to 8 times the whole measured field."]}, "run_times": {"this_property": ["r²SCAN single point with electric field gradients (16 atoms, 210 k-points, spin-polarised): 55 s on 16 vCPUs (Intel Xeon)."]}}